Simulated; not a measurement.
{"formula": "CrMoSe2S2", "space_group": "P-6m2", "property": "electric field gradients and quadrupole couplings", "method": {"name": "r²SCAN+rVV10", "program": "dft", "known_error": "In our tests on 74 crystals, none a known magnet or with a U, 83 quadrupole couplings lay typically 10% from the measured ones, but small ones can be far off, and in four salts with nearly degenerate d orbitals Fe's Mössbauer splittings were mostly 1.6 to 3 times too large."}, "notes": ["The gradients are for atoms at rest. Vzz is the tensor's principal value of largest size. A coupling is the size of eQVzz/h, for the isotope's tabulated quadrupole moment Q (Stone, IAEA, INDC(NDS)-0833, 2021).", "The gradients are those of the magnetic state, whose order, uneven filling of the orbitals or slight distortion can give a site a gradient or an asymmetry that the structure's symmetry forbids. Where it makes a site's atoms differ, the largest is given. An NQR line leaves out the hyperfine field of that order, which would split it.", "The remaining notes are on the crystal's structure and ground state.", "r²SCAN+rVV10 can choose the wrong magnetic order, or give one to a crystal that really has none."], "caution": "The crystal's structure or ground state is in some doubt; see the notes after the results.", "values": {"sites": {"Cr": {"Vzz_1e21_V_per_m2": -3.89, "asymmetry": 0.75, "isotope": "53Cr", "quadrupole_coupling_size_MHz": 14.1, "highest_NQR_line_MHz": 7.69}, "Mo": {"Vzz_1e21_V_per_m2": -8.28, "asymmetry": 0.06, "isotope": "95Mo", "quadrupole_coupling_size_MHz": 4.41, "highest_NQR_line_MHz": 1.32}, "Se": {"Vzz_1e21_V_per_m2": -13.1, "asymmetry": 0.13}, "S": {"Vzz_1e21_V_per_m2": -5.7, "asymmetry": 0.0, "Vzz_axis": "along c", "isotope": "33S", "quadrupole_coupling_size_MHz": 9.56, "highest_NQR_line_MHz": 4.78}}}, "structure": {"cell": {"a": 3.221, "c": 12.692}, "sites": [["Cr", "1a", 0, 0, 0], ["Mo", "1d", "1/3", "2/3", 0.5], ["Se", "2h", "1/3", "2/3", 0.1254], ["S", "2g", 0, 0, 0.3786]], "relaxed_in": "r²SCAN+rVV10", "starting_structure": "a calculated one, made by putting other elements into a structure from the Materials Project or the Crystallography Open Database and relaxing it with the learned potential PET-OMat"}, "ground_state": {"method": "r²SCAN+rVV10", "program": "dft", "energy_above_hull_meV_per_atom": 89, "magnetic_order": "antiferromagnetic"}, "notes_on_the_results": {"notes": ["By Löwdin's projections, S's p orbital along the axis of Vzz holds 1.55 electrons, and the two across it 1.39 each on average. These counts move charge from anions to cations, so they compare only between sites with like neighbours, and to about 0.03 electron. In our tests an imbalance of under 0.2 electron followed the gradient poorly.", "The remaining notes are on the crystal's structure and ground state.", "The crystal's relaxation moved far from the starting structure.", "The crystal's relaxation began in space group Amm2 with 6 atoms in the primitive cell, and ended within 0.03 Å of the higher symmetry of space group P-6m2.", "Calculated moments can open a gap as narrow as this crystal's in one that is really a metal, as r²SCAN's do in TaSe₂, though a real gap may also be wider."]}, "run_times": {"this_property": ["r²SCAN+rVV10 single point with electric field gradients (24 atoms, 80 k-points, spin-polarised): 33 s on 16 vCPUs (AMD EPYC).", "r²SCAN+rVV10 single point (24 atoms, 80 k-points, spin-polarised): 59 s on 16 vCPUs (AMD EPYC).", "Together these used 25 vCPU-minutes."]}}